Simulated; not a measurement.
{"formula": "Sc6P5", "space_group": "C2/m", "property": "plasma frequency and Fermi velocity", "method": {"name": "r²SCAN", "program": "The DFT code and BoltzTraP2 26.3.1", "known_error": "In our tests on 28 metals, its plasma frequencies missed the measured ones by 13% in the median and were mostly too high, most of all in the magnets Fe and FeSn, at 1.7 and 2.6 times the measured."}, "notes": ["BoltzTraP2 interpolated the bands from 282 irreducible k-points. The sums over the Fermi surface are at 300 K, without spin–orbit coupling. The plasma frequency is Drude's, unscreened. All electrons are taken to have one mean free path λ, which isn't calculated. Correlations that make electrons heavier are left out."], "structure": {"cell": {"a": 6.472, "b": 11.185, "c": 6.472, "beta": 109.42}, "sites": [["Sc", "4i", 0.2421, 0, 0.7559], ["Sc", "8j", 0.2436, 0.1714, 0.2462], ["P", "2a", 0, 0, 0], ["P", "4g", 0, 0.3355, 0], ["P", "4h", 0, 0.167, 0.5]], "relaxed_in": "r²SCAN", "starting_structure": "a calculated one from the Alexandria database"}, "values": {"plasma_frequency_eV": 2.52, "rms_fermi_velocity_1e5_m_per_s": 4.39, "resistivity_times_mean_free_path_1e-16_ohm_m2": 34.9, "lowest_plasma_frequency_eV": 2.42, "highest_plasma_frequency_eV": 2.62, "resistivity_times_mean_free_path_along_best_axis_1e-16_ohm_m2": 32.5, "resistivity_times_mean_free_path_along_worst_axis_1e-16_ohm_m2": 37.5}, "ground_state": {"method": "r²SCAN", "program": "dft", "energy_above_hull_meV_per_atom": 24, "magnetic_order": "none"}, "notes_on_the_results": {"notes": ["The plasma frequency is 2.62 eV at 7° from the normal to the bc plane, 2.53 along b and 2.42 at 7° from c, with a root mean square of 2.52. On their own k-mesh, these sums have 0.25 states per eV and atom at the Fermi level.", "The resistivity times λ is 32.5 × 10⁻¹⁶ Ω m² at 4° from the normal to the bc plane, 35.2 along b and 37.5 at 4° from c, with a harmonic mean of 34.9."]}, "run_times": {"this_property": ["r²SCAN single point with band energies, 3 runs (11 atoms, 6×6×6 k-mesh): from 11 s (bands at 100 k-points) to 13 s (bands at 320 k-points) on 16 vCPUs (AMD EPYC), summing to 35 s.", "BoltzTraP2, band interpolation and Boltzmann transport, 2 runs (11 atoms, 4 bands): 3 s (100 irreducible k-points) and 4 s (282 irreducible k-points) on 4 vCPUs (AMD EPYC).", "Together these used 9.8 vCPU-minutes."]}}